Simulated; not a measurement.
{"formula": "V3SiS6", "space_group": "P6_3/mcm", "property": "electric field gradients and quadrupole couplings", "method": {"name": "r²SCAN", "program": "dft", "known_error": "In our tests on 74 crystals, none a known magnet or with a U, 83 quadrupole couplings lay typically 10% from the measured ones, but small ones can be far off, and in four salts with nearly degenerate d orbitals Fe's Mössbauer splittings were mostly 1.6 to 3 times too large."}, "notes": ["The gradients are for atoms at rest. Vzz is the tensor's principal value of largest size. A coupling is the size of eQVzz/h, for the isotope's tabulated quadrupole moment Q (Stone, IAEA, INDC(NDS)-0833, 2021). A site's number counts its element's sites in the structure's order.", "The remaining notes are on the crystal's structure and ground state.", "A non-collinear magnetic order, of which none was calculated, may be lower.", "r²SCAN can choose the wrong magnetic order, or give one to a crystal that really has none."], "caution": "Some of these results are doubtful; see the notes after them.", "structure": {"cell": {"a": 5.651, "c": 11.859}, "sites": [["Si", "2b", 0, 0, 0], ["V", "2a", 0, 0, 0.25], ["V", "4c", "1/3", "2/3", 0.25], ["S", "12k", 0.3248, 0, 0.1247]], "relaxed_in": "r²SCAN", "starting_structure": "a guess, made by putting other elements into a known structure and scaling its cell"}, "values": {"sites": {"Si": {"Vzz_1e21_V_per_m2": 0.27, "asymmetry": 0.0}, "V1": {"Vzz_1e21_V_per_m2": -7.09, "asymmetry": 0.0, "Vzz_axis": "along c", "isotope": "51V", "quadrupole_coupling_size_MHz": 8.91, "highest_NQR_line_MHz": 1.91}, "V2": {"Vzz_1e21_V_per_m2": -0.65, "asymmetry": 0.0, "Vzz_axis": "along c", "isotope": "51V", "quadrupole_coupling_size_MHz": 0.811, "highest_NQR_line_MHz": 0.174}, "S": {"Vzz_1e21_V_per_m2": 6.89, "asymmetry": 0.14, "isotope": "33S", "quadrupole_coupling_size_MHz": 11.6, "highest_NQR_line_MHz": 5.8}}}, "ground_state": {"method": "r²SCAN", "program": "dft", "energy_above_hull_meV_per_atom": 228, "magnetic_order": "antiferromagnetic"}, "notes_on_the_results": {"notes": ["By Löwdin's projections, V1's d orbitals hold 3.88 electrons, and dxy + dx²−y² − (dxz + dyz)/2 − dz² is −0.28, with z along the axis of Vzz; V2's d orbitals hold 3.88 electrons, and dxy + dx²−y² − (dxz + dyz)/2 − dz² is +0.12, with z along the axis of Vzz. These counts move charge from anions to cations, so they compare only between sites with like neighbours, and to about 0.03 electron. A positive imbalance makes Vzz more positive, but uneven p orbitals, which aren't counted, often outweigh it.", "The gradients are those of the magnetic state, whose order, uneven filling of the orbitals or slight distortion can give a site a gradient or an asymmetry that the structure's symmetry forbids. Where it makes a site's atoms differ, the largest is given. Vzz runs from −0.65 to +0.43 at V2. An NQR line leaves out the hyperfine field of that order, which would split it.", "The remaining notes are on the crystal's structure and ground state.", "Calculated moments can open a gap as narrow as this crystal's in one that is really a metal, as r²SCAN's do in TaSe₂, though a real gap may also be wider."]}, "run_times": {"this_property": ["r²SCAN single point with electric field gradients (20 atoms, 375 k-points, spin-polarised): 59 s on 16 vCPUs (AMD EPYC).", "r²SCAN single point (20 atoms, 375 k-points, spin-polarised): 60 s on 16 vCPUs (AMD EPYC).", "Together these used 32 vCPU-minutes."]}}